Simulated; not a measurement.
{"material": "amorphous Dy₀.₇Ge₀.₃O₁.₆₅ on 4H-SiC", "family": "amorphous insulators on GaN and silicon carbide", "design": {"channel": "4H-SiC", "host": "Dy", "guest": "Ge", "share": 0.3, "nitrogen": 0}, "what": "one periodic stack of amorphous Dy₀.₇Ge₀.₃O₁.₆₅ and 4H-SiC(0001), with two interfaces", "formula": "Dy26C120Ge11H24O73Si120", "method": "Quenched from the melt with the learned potential PET-MAD, and partly relaxed in r²SCAN (our DFT code) with the channel's inner planes held. The barriers use this stack's line-up, HSE06 edges for the channel, and dielectric-dependent PBE0 edges for the vibrating glass. The channel is two mirrored halves, whose backs are capped with hydrogen and face each other across a gap.", "check_against_measurements": {"summary": "Barriers for holes were compared with 18 photoemission values from three groups, mostly of simple oxides on GaN. A change of insulator within one group's values was 0.63 eV off, against 1.03 eV for predicting no change, but among the metal oxides alone it was hardly better than predicting no change. Barriers for electrons failed the same check (1.6 eV off, no better than no change), and oxynitrides, the interface's own dipole and the other properties are unchecked.", "properties": {"barrier for holes": {"bar": "missed, with an error in a change of 0.63 eV, where 0.5 was allowed and predicting no change gives 1.03", "least_change_taken_as_resolved": "0.65 eV"}}, "failed": {"barrier for electrons": "an error in a change of 1.63 eV, against a bar of 0.50 and 1.60 for predicting no change"}}, "known_limit": "Against 12 measured cases on GaN and SiC, ten of this method's conduction edges were within about 0.8 eV, as often high as low. MgO's was about 3 eV too low, and that of an oxide of Al and Ti 1.5 eV too high. So a change in the barrier for electrons between insulators was no better than predicting none. Where our DFT code holds a lanthanide's 4f shell in the core, it uses pslibrary's PAW files with an added f projector. That projector was set by agreement with VASP, so a repeat in VASP isn't wholly independent.", "caveats": ["The learned potential treated Dy as Y. DFT has Dy with its 4f shell in the core, so the edges leave out any 4f levels.", "By our own rule, a cell is partly crystallised if its cations' strongest Bragg peak is over half a perfect crystal's. Glassy ones have 0.15 to 0.4 of it, and some lie between.", "The hybrid's gaps of these glasses can miss those of real films by about 2 eV either way. Silica's is 9.9 eV against a measured 8.9 (Afanas'ev and Stesmans, 2000), and MgO's barriers on GaN are 2.3 eV for holes and 0.1 for electrons, against a measured 1.2 and 2.8 (Supardan and colleagues, 2019)."], "quench_ps": 13.8, "partly_crystallised": false, "strongest_bragg_peak_of_the_cations": 0.234, "barriers_ev": {"electrons": 0.793, "holes": 1.791}, "r2scan_gap_at_one_k_point_ev": 1.799, "largest_force_left_ev_angstrom": 0.119, "structure_from_learned_potential": {"lattice_angstrom": [[9.228, 5.328, 0.0], [-9.228, 5.328, 0.0], [0.0, 0.0, 44.824]], "sites_fractional": [["Si", 0.0023, 0.5065, 0.6117], ["Si", 0.1676, 0.8356, 0.6112], ["Si", 0.0027, 0.0017, 0.6109], ["Si", 0.1655, 0.3376, 0.6119], ["Si", 0.3338, 0.6647, 0.6116], ["Si", 0.336, 0.1707, 0.6111], ["Si", 0.5001, 0.4998, 0.6121], ["Si", 0.6648, 0.8358, 0.6119], ["Si", 0.5008, 0.0041, 0.6105], ["Si", 0.6669, 0.3351, 0.6133], ["Si", 0.8324, 0.6735, 0.6114], ["Si", 0.8374, 0.173, 0.6112], ["C", 0.1693, 0.6706, 0.5977], ["C", 0.3342, 0.0028, 0.5974], ["C", 0.1681, 0.1706, 0.5979], ["C", 0.3333, 0.4991, 0.5973], ["C", 0.5, 0.836, 0.5978], ["C", 0.5018, 0.3343, 0.5978], ["C", 0.6644, 0.6703, 0.5976], ["C", 0.8342, 0.0021, 0.5987], ["C", 0.6688, 0.1697, 0.5979], ["C", 0.8327, 0.5032, 0.5983], ["C", 0.0022, 0.8363, 0.5969], ["C", 0.0009, 0.3383, 0.5972], ["Si", 0.1669, 0.6673, 0.5554], ["Si", 0.3333, 0.0003, 0.555], ["Si", 0.1672, 0.1677, 0.5554], ["Si", 0.3331, 0.4995, 0.5554], ["Si", 0.4999, 0.8335, 0.5553], ["Si", 0.5004, 0.3335, 0.5555], ["Si", 0.666, 0.6674, 0.5554], ["Si", 0.8333, 0.9999, 0.5555], ["Si", 0.6672, 0.1677, 0.5554], ["Si", 0.8329, 0.5002, 0.5558], ["Si", 0.0004, 0.8336, 0.5551], ["Si", 0.0002, 0.3344, 0.5552], ["C", 0.1667, 0.5, 0.5413], ["C", 0.3333, 0.8333, 0.5413], ["C", 0.1667, 1.0, 0.5413], ["C", 0.3333, 0.3333, 0.5413], ["C", 0.5, 0.6667, 0.5413], ["C", 0.5, 0.1667, 0.5413], ["C", 0.6667, 0.5, 0.5413], ["C", 0.8333, 0.8333, 0.5413], ["C", 0.6667, 1.0, 0.5413], ["C", 0.8333, 0.3333, 0.5413], ["C", 0.0, 0.6667, 0.5413], ["C", 0.0, 0.1667, 0.5413], ["Si", 0.1667, 0.5, 0.499], ["Si", 0.3333, 0.8333, 0.499], ["Si", 0.1667, 1.0, 0.499], ["Si", 0.3333, 0.3333, 0.499], ["Si", 0.5, 0.6667, 0.499], ["Si", 0.5, 0.1667, 0.499], ["Si", 0.6667, 0.5, 0.499], ["Si", 0.8333, 0.8333, 0.499], ["Si", 0.6667, 1.0, 0.499], ["Si", 0.8333, 0.3333, 0.499], ["Si", 0.0, 0.6667, 0.499], ["Si", 0.0, 0.1667, 0.499], ["C", 0.1667, 0.6667, 0.485], ["C", 0.3333, 0.0, 0.485], ["C", 0.1667, 0.1667, 0.485], ["C", 0.3333, 0.5, 0.485], ["C", 0.5, 0.8333, 0.485], ["C", 0.5, 0.3333, 0.485], ["C", 0.6667, 0.6667, 0.485], ["C", 0.8333, 0.0, 0.485], ["C", 0.6667, 0.1667, 0.485], ["C", 0.8333, 0.5, 0.485], ["C", 0.0, 0.8333, 0.485], ["C", 0.0, 0.3333, 0.485], ["Si", 0.1667, 0.6667, 0.4428], ["Si", 0.3333, 0.0, 0.4428], ["Si", 0.1667, 0.1667, 0.4428], ["Si", 0.3333, 0.5, 0.4428], ["Si", 0.5, 0.8333, 0.4428], ["Si", 0.5, 0.3333, 0.4428], ["Si", 0.6667, 0.6667, 0.4428], ["Si", 0.8333, 0.0, 0.4428], ["Si", 0.6667, 0.1667, 0.4428], ["Si", 0.8333, 0.5, 0.4428], ["Si", 0.0, 0.8333, 0.4428], ["Si", 0.0, 0.3333, 0.4428], ["C", 1.0, 0.5, 0.4289], ["C", 0.1667, 0.8333, 0.4289], ["C", 0.0, 0.0, 0.4289], ["C", 0.1667, 0.3333, 0.4289], ["C", 0.3333, 0.6667, 0.4289], ["C", 0.3333, 0.1667, 0.4289], ["C", 0.5, 0.5, 0.4289], ["C", 0.6667, 0.8333, 0.4289], ["C", 0.5, 1.0, 0.4289], ["C", 0.6667, 0.3333, 0.4289], ["C", 0.8333, 0.6667, 0.4289], ["C", 0.8333, 0.1667, 0.4289], ["Si", 1.0, 0.5, 0.3867], ["Si", 0.1667, 0.8333, 0.3867], ["Si", 0.0, 0.0, 0.3867], ["Si", 0.1667, 0.3333, 0.3867], ["Si", 0.3333, 0.6667, 0.3867], ["Si", 0.3333, 0.1667, 0.3867], ["Si", 0.5, 0.5, 0.3867], ["Si", 0.6667, 0.8333, 0.3867], ["Si", 0.5, 1.0, 0.3867], ["Si", 0.6667, 0.3333, 0.3867], ["Si", 0.8333, 0.6667, 0.3867], ["Si", 0.8333, 0.1667, 0.3867], ["C", 0.1667, 0.6667, 0.3726], ["C", 0.3333, 0.0, 0.3726], ["C", 0.1667, 0.1667, 0.3726], ["C", 0.3333, 0.5, 0.3726], ["C", 0.5, 0.8333, 0.3726], ["C", 0.5, 0.3333, 0.3726], ["C", 0.6667, 0.6667, 0.3726], ["C", 0.8333, 0.0, 0.3726], ["C", 0.6667, 0.1667, 0.3726], ["C", 0.8333, 0.5, 0.3726], ["C", 0.0, 0.8333, 0.3726], ["C", 0.0, 0.3333, 0.3726], ["H", 0.1667, 0.6667, 0.3487], ["H", 0.3333, 0.0, 0.3487], ["H", 0.1667, 0.1667, 0.3487], ["H", 0.3333, 0.5, 0.3487], ["H", 0.5, 0.8333, 0.3487], ["H", 0.5, 0.3333, 0.3487], ["H", 0.6667, 0.6667, 0.3487], ["H", 0.8333, 0.0, 0.3487], ["H", 0.6667, 0.1667, 0.3487], ["H", 0.8333, 0.5, 0.3487], ["H", 0.0, 0.8333, 0.3487], ["H", 0.0, 0.3333, 0.3487], ["Si", 0.9995, 0.4961, 0.9999], ["Si", 0.1591, 0.8261, 0.9972], ["Si", 0.9972, 0.0005, 0.9987], ["Si", 0.1691, 0.3362, 0.9984], ["Si", 0.3324, 0.6687, 0.0005], ["Si", 0.3314, 0.1676, 0.0077], ["Si", 0.4992, 0.5035, 0.999], ["Si", 0.6668, 0.8363, 0.0005], ["Si", 0.5028, 0.0036, 0.0003], ["Si", 0.667, 0.3403, 0.0023], ["Si", 0.8314, 0.6668, 0.0001], ["Si", 0.8328, 0.1703, 0.9987], ["C", 0.1659, 0.6664, 0.0139], ["C", 0.331, 0.9981, 0.012], ["C", 0.1646, 0.1669, 0.0139], ["C", 0.3341, 0.5026, 0.0134], ["C", 0.5, 0.8363, 0.0143], ["C", 0.4973, 0.3363, 0.015], ["C", 0.6651, 0.6682, 0.0139], ["C", 0.8321, 0.0023, 0.0136], ["C", 0.6657, 0.1703, 0.0138], ["C", 0.835, 0.5029, 0.0148], ["C", 0.9988, 0.8343, 0.0131], ["C", 0.0009, 0.3313, 0.014], ["Si", 0.166, 0.6662, 0.0559], ["Si", 0.3326, 0.9985, 0.0564], ["Si", 0.1654, 0.1668, 0.0567], ["Si", 0.3332, 0.5007, 0.0558], ["Si", 0.5004, 0.8338, 0.0564], ["Si", 0.4997, 0.3346, 0.0573], ["Si", 0.6664, 0.6673, 0.0561], ["Si", 0.8331, 0.0004, 0.0558], ["Si", 0.6673, 0.1672, 0.0562], ["Si", 0.8345, 0.5009, 0.0565], ["Si", 0.9994, 0.8329, 0.0555], ["Si", 0.0003, 0.333, 0.0558], ["C", 0.1667, 0.5, 0.0701], ["C", 0.3333, 0.8333, 0.0701], ["C", 0.1667, 1.0, 0.0701], ["C", 0.3333, 0.3333, 0.0701], ["C", 0.5, 0.6667, 0.0701], ["C", 0.5, 0.1667, 0.0701], ["C", 0.6667, 0.5, 0.0701], ["C", 0.8333, 0.8333, 0.0701], ["C", 0.6667, 1.0, 0.0701], ["C", 0.8333, 0.3333, 0.0701], ["C", 0.0, 0.6667, 0.0701], ["C", 0.0, 0.1667, 0.0701], ["Si", 0.1667, 0.5, 0.1123], ["Si", 0.3333, 0.8333, 0.1123], ["Si", 0.1667, 1.0, 0.1123], ["Si", 0.3333, 0.3333, 0.1123], ["Si", 0.5, 0.6667, 0.1123], ["Si", 0.5, 0.1667, 0.1123], ["Si", 0.6667, 0.5, 0.1123], ["Si", 0.8333, 0.8333, 0.1123], ["Si", 0.6667, 1.0, 0.1123], ["Si", 0.8333, 0.3333, 0.1123], ["Si", 0.0, 0.6667, 0.1123], ["Si", 0.0, 0.1667, 0.1123], ["C", 0.1667, 0.6667, 0.1264], ["C", 0.3333, 0.0, 0.1264], ["C", 0.1667, 0.1667, 0.1264], ["C", 0.3333, 0.5, 0.1264], ["C", 0.5, 0.8333, 0.1264], ["C", 0.5, 0.3333, 0.1264], ["C", 0.6667, 0.6667, 0.1264], ["C", 0.8333, 0.0, 0.1264], ["C", 0.6667, 0.1667, 0.1264], ["C", 0.8333, 0.5, 0.1264], ["C", 0.0, 0.8333, 0.1264], ["C", 0.0, 0.3333, 0.1264], ["Si", 0.1667, 0.6667, 0.1685], ["Si", 0.3333, 0.0, 0.1685], ["Si", 0.1667, 0.1667, 0.1685], ["Si", 0.3333, 0.5, 0.1685], ["Si", 0.5, 0.8333, 0.1685], ["Si", 0.5, 0.3333, 0.1685], ["Si", 0.6667, 0.6667, 0.1685], ["Si", 0.8333, 0.0, 0.1685], ["Si", 0.6667, 0.1667, 0.1685], ["Si", 0.8333, 0.5, 0.1685], ["Si", 0.0, 0.8333, 0.1685], ["Si", 0.0, 0.3333, 0.1685], ["C", 1.0, 0.5, 0.1824], ["C", 0.1667, 0.8333, 0.1824], ["C", 0.0, 0.0, 0.1824], ["C", 0.1667, 0.3333, 0.1824], ["C", 0.3333, 0.6667, 0.1824], ["C", 0.3333, 0.1667, 0.1824], ["C", 0.5, 0.5, 0.1824], ["C", 0.6667, 0.8333, 0.1824], ["C", 0.5, 1.0, 0.1824], ["C", 0.6667, 0.3333, 0.1824], ["C", 0.8333, 0.6667, 0.1824], ["C", 0.8333, 0.1667, 0.1824], ["Si", 1.0, 0.5, 0.2247], ["Si", 0.1667, 0.8333, 0.2247], ["Si", 0.0, 0.0, 0.2247], ["Si", 0.1667, 0.3333, 0.2247], ["Si", 0.3333, 0.6667, 0.2247], ["Si", 0.3333, 0.1667, 0.2247], ["Si", 0.5, 0.5, 0.2247], ["Si", 0.6667, 0.8333, 0.2247], ["Si", 0.5, 1.0, 0.2247], ["Si", 0.6667, 0.3333, 0.2247], ["Si", 0.8333, 0.6667, 0.2247], ["Si", 0.8333, 0.1667, 0.2247], ["C", 0.1667, 0.6667, 0.2388], ["C", 0.3333, 0.0, 0.2388], ["C", 0.1667, 0.1667, 0.2388], ["C", 0.3333, 0.5, 0.2388], ["C", 0.5, 0.8333, 0.2388], ["C", 0.5, 0.3333, 0.2388], ["C", 0.6667, 0.6667, 0.2388], ["C", 0.8333, 0.0, 0.2388], ["C", 0.6667, 0.1667, 0.2388], ["C", 0.8333, 0.5, 0.2388], ["C", 0.0, 0.8333, 0.2388], ["C", 0.0, 0.3333, 0.2388], ["H", 0.1667, 0.6667, 0.2626], ["H", 0.3333, 0.0, 0.2626], ["H", 0.1667, 0.1667, 0.2626], ["H", 0.3333, 0.5, 0.2626], ["H", 0.5, 0.8333, 0.2626], ["H", 0.5, 0.3333, 0.2626], ["H", 0.6667, 0.6667, 0.2626], ["H", 0.8333, 0.0, 0.2626], ["H", 0.6667, 0.1667, 0.2626], ["H", 0.8333, 0.5, 0.2626], ["H", 0.0, 0.8333, 0.2626], ["H", 0.0, 0.3333, 0.2626], ["Ge", 0.1842, 0.1615, 0.7836], ["Dy", 0.4305, 0.2346, 0.8706], ["O", 0.6647, 0.3305, 0.6499], ["O", 0.4796, 0.9232, 0.8486], ["O", 0.6561, 0.8397, 0.9627], ["O", 0.0045, 0.4457, 0.7862], ["O", 0.2757, 0.5345, 0.8263], ["O", 0.3371, 0.655, 0.6473], ["Ge", 0.624, 0.4429, 0.7349], ["O", 0.3085, 0.5028, 0.7058], ["O", 0.9613, 0.6717, 0.7713], ["Dy", 0.234, 0.6551, 0.7914], ["O", 0.4123, 0.142, 0.8201], ["Dy", 0.4723, 0.8632, 0.7399], ["O", 0.9087, 0.0356, 0.9032], ["O", 0.6062, 0.5676, 0.7606], ["Dy", 0.1274, 0.5059, 0.8618], ["O", 0.1498, 0.9853, 0.7781], ["O", 0.4624, 0.6997, 0.7847], ["O", 0.0221, 0.1627, 0.6971], ["O", 0.1818, 0.3318, 0.963], ["O", 0.0597, 0.1853, 0.7586], ["Dy", 0.0254, 0.0965, 0.8617], ["O", 0.4834, 0.4674, 0.8608], ["O", 0.2188, 0.7425, 0.8875], ["O", 0.0167, 0.6581, 0.7061], ["O", 0.2771, 0.9763, 0.8673], ["Dy", 0.6289, 0.9067, 0.8039], ["O", 0.5049, 0.0137, 0.6481], ["O", 0.7746, 0.8481, 0.7776], ["Dy", 0.468, 0.5174, 0.8087], ["O", 0.8162, 0.6613, 0.9636], ["O", 0.6807, 0.0676, 0.6982], ["O", 0.6567, 0.6416, 0.9141], ["O", 0.1705, 0.8494, 0.6488], ["O", 0.2105, 0.0357, 0.701], ["O", 0.9137, 0.8641, 0.7304], ["O", 0.8457, 0.2613, 0.9024], ["Ge", 0.4992, 0.8367, 0.9476], ["Ge", 0.3497, 0.9575, 0.8261], ["Dy", 0.728, 0.5586, 0.8735], ["O", 0.8304, 0.6888, 0.6469], ["O", 0.9673, 0.598, 0.8557], ["Ge", 0.9946, 0.2734, 0.6722], ["O", 0.6525, 0.8412, 0.6503], ["Dy", 0.6806, 0.2382, 0.93], ["O", 0.7016, 0.0557, 0.7645], ["O", 0.3489, 0.6848, 0.9634], ["O", 0.9912, 0.7775, 0.9008], ["O", 0.4194, 0.9214, 0.7918], ["Dy", 0.9361, 0.4874, 0.7418], ["Dy", 0.2385, 0.291, 0.7209], ["O", 0.8439, 0.1782, 0.6483], ["Ge", 0.5846, 0.9378, 0.6713], ["Dy", 0.376, 0.4552, 0.9082], ["O", 0.1503, 0.3385, 0.6488], ["Dy", 0.0082, 0.2415, 0.9289], ["O", 0.0048, 0.8853, 0.8476], ["O", 0.1701, 0.4676, 0.9068], ["O", 0.6988, 0.3901, 0.7672], ["O", 0.4834, 0.8265, 0.9093], ["Dy", 0.928, 0.8095, 0.8022], ["O", 0.2297, 0.2417, 0.8886], ["O", 0.3303, 0.1559, 0.6486], ["Dy", 0.7352, 0.1684, 0.8605], ["O", 0.9966, 0.4837, 0.9645], ["Ge", 0.0877, 0.7943, 0.8655], ["O", 0.3487, 0.3151, 0.7745], ["Ge", 0.7337, 0.7363, 0.7425], ["O", 0.4354, 0.8071, 0.6921], ["O", 0.9976, 0.3949, 0.6996], ["O", 0.1836, 0.7896, 0.8258], ["O", 0.9706, 0.2952, 0.8473], ["O", 0.5023, 0.4946, 0.6477], ["Dy", 0.5233, 0.1822, 0.6906], ["O", 0.8222, 0.1765, 0.9626], ["O", 0.6756, 0.3462, 0.857], ["O", 0.723, 0.3713, 0.7128], ["O", 0.5228, 0.3522, 0.9156], ["O", 0.7314, 0.6091, 0.8224], ["Dy", 0.5488, 0.1583, 0.7765], ["O", 0.6544, 0.3567, 0.9669], ["Dy", 0.8147, 0.4568, 0.8134], ["Ge", 0.3985, 0.9061, 0.8855], ["O", 0.5217, 0.09, 0.8959], ["O", 0.1163, 0.179, 0.8171], ["O", 0.6422, 0.8103, 0.7224], ["O", 0.4509, 0.0552, 0.7336], ["O", 0.2329, 0.7118, 0.743], ["Dy", 0.5149, 0.6266, 0.6833], ["O", 0.01, 0.5164, 0.6481], ["O", 0.4598, 0.3266, 0.7162], ["O", 0.7008, 0.6021, 0.7098], ["O", 0.801, 0.4911, 0.9191], ["O", 0.7247, 0.216, 0.8112], ["Dy", 0.8474, 0.037, 0.7297], ["O", 0.8075, 0.0189, 0.8343], ["O", 0.5093, 0.9977, 0.9628], ["O", 0.1496, 0.8085, 0.9617], ["Dy", 0.0483, 0.6303, 0.9284], ["Ge", 0.6597, 0.5055, 0.9397], ["Dy", 0.8358, 0.5329, 0.6745], ["O", 0.0172, 0.0049, 0.6479], ["Dy", 0.8638, 0.8503, 0.9284], ["O", 0.9923, 0.0081, 0.9631], ["Ge", 0.1673, 0.0044, 0.6637], ["Dy", 0.936, 0.2216, 0.8005], ["O", 0.5082, 0.502, 0.9626], ["Dy", 0.1167, 0.8507, 0.736], ["Dy", 0.195, 0.6186, 0.686]]}, "structure_after_r2scan": {"lattice_angstrom": [[9.228, 5.328, 0.0], [-9.228, 5.328, 0.0], [0.0, 0.0, 44.824]], "sites_fractional": [["Si", 0.0025, 0.5037, 0.6117], ["Si", 0.167, 0.8328, 0.611], ["Si", 0.0025, 0.9988, 0.6108], ["Si", 0.1651, 0.3344, 0.6117], ["Si", 0.3335, 0.6618, 0.6114], ["Si", 0.3357, 0.1679, 0.6111], ["Si", 0.4996, 0.4966, 0.6116], ["Si", 0.6645, 0.832, 0.6115], ["Si", 0.5005, 0.0006, 0.6106], ["Si", 0.6664, 0.3318, 0.6132], ["Si", 0.8319, 0.67, 0.6115], ["Si", 0.8372, 0.1697, 0.6112], ["C", 0.1691, 0.6682, 0.5976], ["C", 0.3343, 0.0003, 0.5974], ["C", 0.168, 0.1681, 0.5978], ["C", 0.3328, 0.4965, 0.5971], ["C", 0.4997, 0.8334, 0.5977], ["C", 0.5015, 0.3314, 0.5976], ["C", 0.6645, 0.6673, 0.5974], ["C", 0.834, 0.9994, 0.5986], ["C", 0.6684, 0.1666, 0.598], ["C", 0.8326, 0.5004, 0.5984], ["C", 0.0013, 0.8333, 0.5968], ["C", 0.0006, 0.3355, 0.5972], ["Si", 0.1669, 0.667, 0.5554], ["Si", 0.3335, 0.9999, 0.5552], ["Si", 0.1673, 0.1674, 0.5554], ["Si", 0.3329, 0.4988, 0.5554], ["Si", 0.4998, 0.8331, 0.5554], ["Si", 0.5003, 0.3328, 0.5555], ["Si", 0.666, 0.6669, 0.5554], ["Si", 0.8333, 0.9995, 0.5556], ["Si", 0.6672, 0.1671, 0.5555], ["Si", 0.8328, 0.4997, 0.5559], ["Si", 0.0002, 0.833, 0.5551], ["Si", 0.0001, 0.334, 0.5553], ["C", 0.1667, 0.5, 0.5413], ["C", 0.3333, 0.8333, 0.5413], ["C", 0.1667, 1.0, 0.5413], ["C", 0.3333, 0.3333, 0.5413], ["C", 0.5, 0.6667, 0.5413], ["C", 0.5, 0.1667, 0.5413], ["C", 0.6667, 0.5, 0.5413], ["C", 0.8333, 0.8333, 0.5413], ["C", 0.6667, 1.0, 0.5413], ["C", 0.8333, 0.3333, 0.5413], ["C", 0.0, 0.6667, 0.5413], ["C", 0.0, 0.1667, 0.5413], ["Si", 0.1667, 0.5, 0.499], ["Si", 0.3333, 0.8333, 0.499], ["Si", 0.1667, 1.0, 0.499], ["Si", 0.3333, 0.3333, 0.499], ["Si", 0.5, 0.6667, 0.499], ["Si", 0.5, 0.1667, 0.499], ["Si", 0.6667, 0.5, 0.499], ["Si", 0.8333, 0.8333, 0.499], ["Si", 0.6667, 1.0, 0.499], ["Si", 0.8333, 0.3333, 0.499], ["Si", 0.0, 0.6667, 0.499], ["Si", 0.0, 0.1667, 0.499], ["C", 0.1667, 0.6667, 0.485], ["C", 0.3333, 0.0, 0.485], ["C", 0.1667, 0.1667, 0.485], ["C", 0.3333, 0.5, 0.485], ["C", 0.5, 0.8333, 0.485], ["C", 0.5, 0.3333, 0.485], ["C", 0.6667, 0.6667, 0.485], ["C", 0.8333, 0.0, 0.485], ["C", 0.6667, 0.1667, 0.485], ["C", 0.8333, 0.5, 0.485], ["C", 0.0, 0.8333, 0.485], ["C", 0.0, 0.3333, 0.485], ["Si", 0.1667, 0.6667, 0.4428], ["Si", 0.3333, 0.0, 0.4428], ["Si", 0.1667, 0.1667, 0.4428], ["Si", 0.3333, 0.5, 0.4428], ["Si", 0.5, 0.8333, 0.4428], ["Si", 0.5, 0.3333, 0.4428], ["Si", 0.6667, 0.6667, 0.4428], ["Si", 0.8333, 0.0, 0.4428], ["Si", 0.6667, 0.1667, 0.4428], ["Si", 0.8333, 0.5, 0.4428], ["Si", 0.0, 0.8333, 0.4428], ["Si", 0.0, 0.3333, 0.4428], ["C", 1.0, 0.5, 0.4289], ["C", 0.1667, 0.8333, 0.4289], ["C", 0.0, 0.0, 0.4289], ["C", 0.1667, 0.3333, 0.4289], ["C", 0.3333, 0.6667, 0.4289], ["C", 0.3333, 0.1667, 0.4289], ["C", 0.5, 0.5, 0.4289], ["C", 0.6667, 0.8333, 0.4289], ["C", 0.5, 1.0, 0.4289], ["C", 0.6667, 0.3333, 0.4289], ["C", 0.8333, 0.6667, 0.4289], ["C", 0.8333, 0.1667, 0.4289], ["Si", 1.0, 0.5, 0.3867], ["Si", 0.1667, 0.8333, 0.3867], ["Si", 0.0, 0.0, 0.3867], ["Si", 0.1667, 0.3333, 0.3867], ["Si", 0.3333, 0.6667, 0.3867], ["Si", 0.3333, 0.1667, 0.3867], ["Si", 0.5, 0.5, 0.3867], ["Si", 0.6667, 0.8333, 0.3867], ["Si", 0.5, 1.0, 0.3867], ["Si", 0.6667, 0.3333, 0.3867], ["Si", 0.8333, 0.6667, 0.3867], ["Si", 0.8333, 0.1667, 0.3867], ["C", 0.1667, 0.6667, 0.3726], ["C", 0.3333, 0.0, 0.3726], ["C", 0.1667, 0.1667, 0.3726], ["C", 0.3333, 0.5, 0.3726], ["C", 0.5, 0.8333, 0.3726], ["C", 0.5, 0.3333, 0.3726], ["C", 0.6667, 0.6667, 0.3726], ["C", 0.8333, 0.0, 0.3726], ["C", 0.6667, 0.1667, 0.3726], ["C", 0.8333, 0.5, 0.3726], ["C", 0.0, 0.8333, 0.3726], ["C", 0.0, 0.3333, 0.3726], ["H", 0.1667, 0.6667, 0.3487], ["H", 0.3333, 0.0, 0.3487], ["H", 0.1667, 0.1667, 0.3487], ["H", 0.3333, 0.5, 0.3487], ["H", 0.5, 0.8333, 0.3487], ["H", 0.5, 0.3333, 0.3487], ["H", 0.6667, 0.6667, 0.3487], ["H", 0.8333, 0.0, 0.3487], ["H", 0.6667, 0.1667, 0.3487], ["H", 0.8333, 0.5, 0.3487], ["H", 0.0, 0.8333, 0.3487], ["H", 0.0, 0.3333, 0.3487], ["Si", 0.9994, 0.4945, 0.9997], ["Si", 0.1591, 0.8254, 0.9973], ["Si", 0.9965, 0.9982, 0.9981], ["Si", 0.1684, 0.3335, 0.9983], ["Si", 0.3311, 0.6659, 0.0003], ["Si", 0.3313, 0.166, 0.0072], ["Si", 0.4988, 0.5003, 0.9985], ["Si", 0.6667, 0.8336, 0.0003], ["Si", 0.5023, 0.001, 0.9999], ["Si", 0.6669, 0.3374, 0.002], ["Si", 0.8316, 0.6647, 0.9998], ["Si", 0.8327, 0.1685, 0.9983], ["C", 0.1654, 0.6651, 0.0138], ["C", 0.3312, 0.9967, 0.0119], ["C", 0.1641, 0.1643, 0.0138], ["C", 0.3339, 0.5005, 0.0131], ["C", 0.4996, 0.8338, 0.014], ["C", 0.4975, 0.3342, 0.0148], ["C", 0.6651, 0.6659, 0.0135], ["C", 0.8317, 0.0005, 0.0133], ["C", 0.6654, 0.1679, 0.0136], ["C", 0.8346, 0.5009, 0.0146], ["C", 0.9983, 0.8327, 0.013], ["C", 0.0004, 0.3298, 0.0139], ["Si", 0.1657, 0.6658, 0.0557], ["Si", 0.3326, 0.9985, 0.0563], ["Si", 0.1653, 0.1661, 0.0565], ["Si", 0.3333, 0.5003, 0.0556], ["Si", 0.5004, 0.8335, 0.0562], ["Si", 0.4996, 0.3342, 0.0571], ["Si", 0.6663, 0.6668, 0.0558], ["Si", 0.8331, 1.0, 0.0555], ["Si", 0.6672, 0.1668, 0.0559], ["Si", 0.8345, 0.5006, 0.0562], ["Si", 0.9992, 0.8326, 0.0553], ["Si", 0.0002, 0.3327, 0.0556], ["C", 0.1667, 0.5, 0.0701], ["C", 0.3333, 0.8333, 0.0701], ["C", 0.1667, 1.0, 0.0701], ["C", 0.3333, 0.3333, 0.0701], ["C", 0.5, 0.6667, 0.0701], ["C", 0.5, 0.1667, 0.0701], ["C", 0.6667, 0.5, 0.0701], ["C", 0.8333, 0.8333, 0.0701], ["C", 0.6667, 1.0, 0.0701], ["C", 0.8333, 0.3333, 0.0701], ["C", 0.0, 0.6667, 0.0701], ["C", 0.0, 0.1667, 0.0701], ["Si", 0.1667, 0.5, 0.1123], ["Si", 0.3333, 0.8333, 0.1123], ["Si", 0.1667, 1.0, 0.1123], ["Si", 0.3333, 0.3333, 0.1123], ["Si", 0.5, 0.6667, 0.1123], ["Si", 0.5, 0.1667, 0.1123], ["Si", 0.6667, 0.5, 0.1123], ["Si", 0.8333, 0.8333, 0.1123], ["Si", 0.6667, 1.0, 0.1123], ["Si", 0.8333, 0.3333, 0.1123], ["Si", 0.0, 0.6667, 0.1123], ["Si", 0.0, 0.1667, 0.1123], ["C", 0.1667, 0.6667, 0.1264], ["C", 0.3333, 0.0, 0.1264], ["C", 0.1667, 0.1667, 0.1264], ["C", 0.3333, 0.5, 0.1264], ["C", 0.5, 0.8333, 0.1264], ["C", 0.5, 0.3333, 0.1264], ["C", 0.6667, 0.6667, 0.1264], ["C", 0.8333, 0.0, 0.1264], ["C", 0.6667, 0.1667, 0.1264], ["C", 0.8333, 0.5, 0.1264], ["C", 0.0, 0.8333, 0.1264], ["C", 0.0, 0.3333, 0.1264], ["Si", 0.1667, 0.6667, 0.1685], ["Si", 0.3333, 0.0, 0.1685], ["Si", 0.1667, 0.1667, 0.1685], ["Si", 0.3333, 0.5, 0.1685], ["Si", 0.5, 0.8333, 0.1685], ["Si", 0.5, 0.3333, 0.1685], ["Si", 0.6667, 0.6667, 0.1685], ["Si", 0.8333, 0.0, 0.1685], ["Si", 0.6667, 0.1667, 0.1685], ["Si", 0.8333, 0.5, 0.1685], ["Si", 0.0, 0.8333, 0.1685], ["Si", 0.0, 0.3333, 0.1685], ["C", 1.0, 0.5, 0.1824], ["C", 0.1667, 0.8333, 0.1824], ["C", 0.0, 0.0, 0.1824], ["C", 0.1667, 0.3333, 0.1824], ["C", 0.3333, 0.6667, 0.1824], ["C", 0.3333, 0.1667, 0.1824], ["C", 0.5, 0.5, 0.1824], ["C", 0.6667, 0.8333, 0.1824], ["C", 0.5, 1.0, 0.1824], ["C", 0.6667, 0.3333, 0.1824], ["C", 0.8333, 0.6667, 0.1824], ["C", 0.8333, 0.1667, 0.1824], ["Si", 1.0, 0.5, 0.2247], ["Si", 0.1667, 0.8333, 0.2247], ["Si", 0.0, 0.0, 0.2247], ["Si", 0.1667, 0.3333, 0.2247], ["Si", 0.3333, 0.6667, 0.2247], ["Si", 0.3333, 0.1667, 0.2247], ["Si", 0.5, 0.5, 0.2247], ["Si", 0.6667, 0.8333, 0.2247], ["Si", 0.5, 1.0, 0.2247], ["Si", 0.6667, 0.3333, 0.2247], ["Si", 0.8333, 0.6667, 0.2247], ["Si", 0.8333, 0.1667, 0.2247], ["C", 0.1667, 0.6667, 0.2388], ["C", 0.3333, 0.0, 0.2388], ["C", 0.1667, 0.1667, 0.2388], ["C", 0.3333, 0.5, 0.2388], ["C", 0.5, 0.8333, 0.2388], ["C", 0.5, 0.3333, 0.2388], ["C", 0.6667, 0.6667, 0.2388], ["C", 0.8333, 0.0, 0.2388], ["C", 0.6667, 0.1667, 0.2388], ["C", 0.8333, 0.5, 0.2388], ["C", 0.0, 0.8333, 0.2388], ["C", 0.0, 0.3333, 0.2388], ["H", 0.1667, 0.6667, 0.2626], ["H", 0.3333, 0.0, 0.2626], ["H", 0.1667, 0.1667, 0.2626], ["H", 0.3333, 0.5, 0.2626], ["H", 0.5, 0.8333, 0.2626], ["H", 0.5, 0.3333, 0.2626], ["H", 0.6667, 0.6667, 0.2626], ["H", 0.8333, 0.0, 0.2626], ["H", 0.6667, 0.1667, 0.2626], ["H", 0.8333, 0.5, 0.2626], ["H", 0.0, 0.8333, 0.2626], ["H", 0.0, 0.3333, 0.2626], ["Ge", 0.1855, 0.1457, 0.7836], ["Dy", 0.4382, 0.2168, 0.8693], ["O", 0.6647, 0.3248, 0.6498], ["O", 0.4811, 0.9037, 0.8487], ["O", 0.6554, 0.8334, 0.9624], ["O", 0.0063, 0.431, 0.7868], ["O", 0.2781, 0.5177, 0.8268], ["O", 0.3369, 0.6496, 0.6469], ["Ge", 0.6265, 0.4268, 0.7351], ["O", 0.3104, 0.4857, 0.7051], ["O", 0.9649, 0.6594, 0.7702], ["Dy", 0.237, 0.6385, 0.7916], ["O", 0.417, 0.1236, 0.8194], ["Dy", 0.4717, 0.8432, 0.7399], ["O", 0.9059, 0.0284, 0.9017], ["O", 0.6108, 0.5523, 0.7607], ["Dy", 0.1267, 0.4914, 0.8618], ["O", 0.1511, 0.9702, 0.778], ["O", 0.464, 0.6814, 0.7844], ["O", 0.0221, 0.1495, 0.6972], ["O", 0.1791, 0.3257, 0.9631], ["O", 0.0592, 0.1674, 0.7587], ["Dy", 0.0347, 0.0814, 0.8614], ["O", 0.4892, 0.4494, 0.8598], ["O", 0.2182, 0.7283, 0.8886], ["O", 0.0207, 0.6467, 0.7059], ["O", 0.282, 0.9602, 0.8666], ["Dy", 0.6323, 0.8916, 0.8035], ["O", 0.505, 0.0055, 0.6485], ["O", 0.7756, 0.8342, 0.7766], ["Dy", 0.4678, 0.4989, 0.8081], ["O", 0.819, 0.6577, 0.963], ["O", 0.682, 0.0523, 0.6979], ["O", 0.6581, 0.6314, 0.913], ["O", 0.1696, 0.8456, 0.6485], ["O", 0.2087, 0.0277, 0.701], ["O", 0.9165, 0.8483, 0.7297], ["O", 0.8522, 0.2611, 0.9021], ["Ge", 0.4982, 0.8304, 0.9478], ["Ge", 0.3529, 0.9388, 0.8258], ["Dy", 0.7316, 0.5442, 0.8729], ["O", 0.8287, 0.6808, 0.6471], ["O", 0.9675, 0.5848, 0.856], ["Ge", 0.9946, 0.2596, 0.6724], ["O", 0.6511, 0.832, 0.6498], ["Dy", 0.6827, 0.2334, 0.9293], ["O", 0.696, 0.0354, 0.7637], ["O", 0.3453, 0.6815, 0.9632], ["O", 0.992, 0.7753, 0.8997], ["O", 0.4196, 0.9013, 0.7915], ["Dy", 0.9426, 0.4768, 0.7416], ["Dy", 0.2407, 0.2738, 0.721], ["O", 0.8444, 0.1725, 0.6482], ["Ge", 0.5813, 0.9241, 0.6711], ["Dy", 0.3812, 0.4361, 0.9054], ["O", 0.1496, 0.3332, 0.6487], ["Dy", 0.0076, 0.2321, 0.9289], ["O", 0.0129, 0.8734, 0.8457], ["O", 0.1772, 0.4407, 0.9043], ["O", 0.7011, 0.3721, 0.7674], ["O", 0.4875, 0.8169, 0.9095], ["Dy", 0.9255, 0.7913, 0.8013], ["O", 0.2419, 0.2187, 0.8869], ["O", 0.3294, 0.1512, 0.6486], ["Dy", 0.7428, 0.15, 0.8609], ["O", 0.9994, 0.4831, 0.9642], ["Ge", 0.0899, 0.7804, 0.8649], ["O", 0.3481, 0.3008, 0.7738], ["Ge", 0.7364, 0.7201, 0.7419], ["O", 0.4354, 0.7919, 0.6922], ["O", 0.9989, 0.3827, 0.6993], ["O", 0.1872, 0.7699, 0.8261], ["O", 0.9739, 0.2789, 0.8472], ["O", 0.5014, 0.4875, 0.6472], ["Dy", 0.5304, 0.1716, 0.6904], ["O", 0.8228, 0.1737, 0.9622], ["O", 0.6835, 0.331, 0.8566], ["O", 0.7275, 0.3586, 0.7127], ["O", 0.5316, 0.3417, 0.9147], ["O", 0.7341, 0.5916, 0.8218], ["Dy", 0.5519, 0.139, 0.7758], ["O", 0.6554, 0.3517, 0.9664], ["Dy", 0.8152, 0.4365, 0.8135], ["Ge", 0.4008, 0.8922, 0.8854], ["O", 0.5273, 0.0775, 0.8951], ["O", 0.1253, 0.1716, 0.8172], ["O", 0.6438, 0.7944, 0.7221], ["O", 0.4483, 0.0341, 0.733], ["O", 0.2315, 0.6894, 0.743], ["Dy", 0.517, 0.6155, 0.6834], ["O", 0.0111, 0.5136, 0.648], ["O", 0.462, 0.3086, 0.7166], ["O", 0.7, 0.5855, 0.7094], ["O", 0.8063, 0.4879, 0.9191], ["O", 0.7258, 0.1931, 0.8113], ["Dy", 0.847, 0.0193, 0.7296], ["O", 0.8157, 0.0025, 0.8332], ["O", 0.5089, 0.9928, 0.9623], ["O", 0.15, 0.8105, 0.9616], ["Dy", 0.0476, 0.6338, 0.9293], ["Ge", 0.6622, 0.4994, 0.9395], ["Dy", 0.8378, 0.5255, 0.6744], ["O", 0.018, 0.0013, 0.6477], ["Dy", 0.8614, 0.8438, 0.9275], ["O", 0.989, 0.0024, 0.9623], ["Ge", 0.1671, 0.9997, 0.6637], ["Dy", 0.9407, 0.2064, 0.8007], ["O", 0.5098, 0.4954, 0.962], ["Dy", 0.1225, 0.8387, 0.7355], ["Dy", 0.1951, 0.6024, 0.6856]]}, "definitions": "The barrier for holes is the channel's valence edge less the insulator's, and that for electrons is the insulator's conduction edge less the channel's. By our own rule, the glass's valence edge passes over one filled level for every 20 anions, which in oxides usually puts it 0.2 to 0.7 eV under the highest, and with nitrogen can put it further. Its conduction edge passes over up to as many empty levels that are spread over fewer than ten atoms.", "run_times": ["r²SCAN and HSE06 on the channel's crystal in our DFT code (8 atoms): 8 s on 16 vCPUs (Intel Xeon).", "melt, quench and vibrations of the glass with PET-MAD, 6 runs (106 atoms): 1,355 to 1,672 s each on 4 vCPUs (Intel Xeon).", "r²SCAN relaxation of the glass in our DFT code, 6 runs (106 atoms): 428 to 1,085 s each on 16 vCPUs (Intel Xeon).", "levels of the glass in our DFT code, once with HSE06 and twice with dielectric-dependent PBE0, 6 runs (106 atoms): 385 to 547 s each on 16 vCPUs (Intel Xeon).", "melt and quench of the insulator on the channel with PET-MAD, 10 runs (278 atoms): 793 to 1,710 s each on 16 vCPUs (AMD EPYC, Intel Xeon).", "r²SCAN relaxation of the stack in our DFT code, 10 runs (374 atoms): 296 to 803 s each on 16 vCPUs (Intel Xeon)."]}